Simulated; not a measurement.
{"formula": "Au5InGe", "space_group": "P4/mmm", "property": "Bader charges", "method": {"name": "r²SCAN, with Bader's analysis of the density", "program": "our DFT code", "known_error": "In our tests on over 100 crystals, our DFT code's and VASP's mean charges of an element differed by 0.01 e in the median, and by about 0.3 e at most, in perchlorates, where our DFT code's match a calculation with all the electrons."}, "notes": ["Sites are numbered by element in the order of the structure's list, and are given only where an element's atoms differ by 0.05 e or more.", "A Bader charge is not an oxidation state: in a salt it's usually smaller, and in an alloy it also counts how the atoms share the space.", "Our own script averages the atoms' charges, and gives any maximum of the density on a bond between two like atoms of a non-metal or metalloid to those atoms.", "Electrons between the atoms, as in an electride, count as an atom's unless the density has a maximum there.", "The values leave out spin–orbit coupling."], "structure": {"cell": {"a": 4.368, "c": 6.903}, "sites": [["Au", "1a", 0, 0, 0], ["Au", "4i", 0, 0.5, 0.2827], ["In", "1c", 0.5, 0.5, 0], ["Ge", "1b", 0, 0, 0.5]], "relaxed_in": "r²SCAN", "starting_structure": "a calculated one from the Alexandria database"}, "values": {"mean_charges_e": {"Au": -0.3, "In": 0.93, "Ge": 0.58}, "charges_of_unlike_sites_e": {"Au1": -0.25, "Au2": -0.31}, "mean_basin_volumes_Å3": {"Au": 20.5, "In": 15.7, "Ge": 13.4}}, "ground_state": {"method": "r²SCAN", "program": "our DFT code", "energy_above_hull_meV_per_atom": 63, "magnetic_order": "none"}, "run_times": {"this_property": ["Our DFT code, r²SCAN single point with Bader charges (7 atoms, 640 k-points): 20 s on 4 vCPUs (AMD EPYC)."]}}